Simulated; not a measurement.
{"formula": "BaIrInSn", "space_group": "R3m", "property": "plasma frequency and Fermi velocity", "method": {"name": "r²SCAN", "program": "The DFT code and BoltzTraP2 26.3.1", "known_error": "In our tests on 28 metals, its plasma frequencies missed the measured ones by 13% in the median and were mostly too high, most of all in the magnets Fe and FeSn, at 1.7 and 2.6 times the measured."}, "notes": ["BoltzTraP2 interpolated the bands from 208 irreducible k-points. The sums over the Fermi surface are at 300 K, without spin–orbit coupling. The plasma frequency is Drude's, unscreened. All electrons are taken to have one mean free path λ, which isn't calculated. Correlations that make electrons heavier are left out."], "values": {"plasma_frequency_eV": 4.19, "rms_fermi_velocity_1e5_m_per_s": 5.76, "resistivity_times_mean_free_path_1e-16_ohm_m2": 16.7, "lowest_plasma_frequency_eV": 3.45, "highest_plasma_frequency_eV": 4.52, "resistivity_times_mean_free_path_along_best_axis_1e-16_ohm_m2": 15.0, "resistivity_times_mean_free_path_along_worst_axis_1e-16_ohm_m2": 21.8}, "structure": {"cell": {"a": 4.606, "c": 18.535}, "sites": [["Ba", "3a", 0, 0, 0], ["Ir", "3a", 0, 0, 0.1793], ["In", "3a", 0, 0, 0.7954], ["Sn", "3a", 0, 0, 0.5439]], "relaxed_in": "r²SCAN", "starting_structure": "a calculated one from the Alexandria database"}, "ground_state": {"method": "r²SCAN", "program": "dft", "energy_above_hull_meV_per_atom": 90, "magnetic_order": "none"}, "notes_on_the_results": {"notes": ["The plasma frequency is 4.52 eV in the ab plane and 3.45 along c, with a root mean square of 4.19. On their own k-mesh, these sums have 0.57 states per eV and atom at the Fermi level.", "The resistivity times λ is 15.0 × 10⁻¹⁶ Ω m² in the ab plane and 21.8 along c, with a harmonic mean of 16.7."]}, "run_times": {"this_property": ["r²SCAN single point with band energies, 3 runs (4 atoms, 500 k-points): from 26 s (bands at 80 k-points) to 40 s (bands at 320 k-points) on 4 vCPUs (Intel Xeon), summing to 96 s.", "BoltzTraP2, band interpolation and Boltzmann transport, 2 runs (4 atoms, 3 bands): 5 s (80 irreducible k-points) and 5 s (208 irreducible k-points) on 4 vCPUs (Intel Xeon).", "Together these used 7.1 vCPU-minutes."]}}